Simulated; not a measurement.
{"formula": "Ti2PdSi2", "space_group": "P4/mbm", "property": "electric field gradients and quadrupole couplings", "method": {"name": "r²SCAN", "program": "our DFT code", "known_error": "In our tests on 74 crystals, 83 quadrupole couplings of various elements lay typically 10% from the measured ones, and within 25% four times in five, though small ones can be far off."}, "notes": ["The gradients are for atoms at rest. Vzz is the tensor's principal value of largest size. A coupling is the size of eQVzz/h, for the isotope's tabulated quadrupole moment Q (Stone, IAEA, INDC(NDS)-0833, 2021).", "The gradient at Pd is what is left of large parts that cancel. In our repeats of gradients over 0.3 × 10²¹ V/m² that passed our other checks, our DFT code's and VASP's sizes differed by over a quarter at 3 of 36 sites of Pd and 12 of 55 of Pt."], "caution": "Some of these results are doubtful; see the notes after them.", "values": {"sites": {"Ti": {"Vzz_1e21_V_per_m2": 2.38, "asymmetry": 1.0, "isotope": "49Ti", "quadrupole_coupling_size_MHz": 14.2, "highest_NQR_line_MHz": 2.72}, "Pd": {"Vzz_1e21_V_per_m2": -4.54, "asymmetry": 0.0, "isotope": "105Pd", "quadrupole_coupling_size_MHz": 72.5, "highest_NQR_line_MHz": 21.7}, "Si": {"Vzz_1e21_V_per_m2": -1.92, "asymmetry": 0.54}}}, "structure": {"cell": {"a": 6.237, "c": 3.783}, "sites": [["Ti", "4g", 0.1688, 0.6688, 0], ["Pd", "2b", 0, 0, 0.5], ["Si", "4h", 0.3683, 0.8683, 0.5]], "relaxed_in": "r²SCAN", "starting_structure": "a calculated one from the Alexandria database"}, "ground_state": {"method": "r²SCAN", "program": "our DFT code", "energy_above_hull_meV_per_atom": 33, "magnetic_order": "none"}, "notes_on_the_results": {"notes": ["At Pd and Si, a coarser mesh of k-points may change the gradient by up to a quarter, or by 0.04 × 10²¹ V/m² where it is small.", "Where the asymmetry is near 1, Vzz's sign and axis say little."]}, "run_times": {"this_property": ["Our DFT code, r²SCAN single point with electric field gradients (10 atoms, 2,662 k-points): 12 s on 16 vCPUs (AMD EPYC).", "Our DFT code, r²SCAN single point with electric field gradients (10 atoms, 1,200 k-points): 26 s on 4 vCPUs (AMD EPYC).", "Together these used 4.9 vCPU-minutes."]}}